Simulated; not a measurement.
{"formula": "SrCo3Si2", "space_group": "P6/mmm", "property": "Bader charges", "method": {"name": "r²SCAN, with Bader's analysis of the density", "program": "our DFT code", "known_error": "In our tests on over 100 crystals, our DFT code's and VASP's mean charges of an element differed by 0.01 e in the median, and by about 0.3 e at most, in perchlorates, where our DFT code's match a calculation with all the electrons."}, "notes": ["A Bader charge is not an oxidation state: in a salt it's usually smaller, and in an alloy it also counts how the atoms share the space.", "Our own script averages the atoms' charges, and gives any maximum of the density on a bond between two like atoms of a non-metal or metalloid to those atoms.", "Electrons between the atoms, as in an electride, count as an atom's unless the density has a maximum there.", "The remaining notes are on the crystal's structure and ground state.", "r²SCAN puts the magnetic metals Cr, Fe and Co too low in energy beside many of their compounds, so one that has been made can seem unstable, most of all where that element is among its competing phases."], "caution": "The crystal's structure or ground state is in some doubt; see the notes after the results.", "structure": {"cell": {"a": 5.429, "c": 3.358}, "sites": [["Sr", "1a", 0, 0, 0], ["Co", "3g", 0.5, 0, 0.5], ["Si", "2c", "1/3", "2/3", 0]], "relaxed_in": "r²SCAN", "starting_structure": "a calculated one from the Alexandria database"}, "values": {"mean_charges_e": {"Sr": 1.3, "Co": -0.51, "Si": 0.12}, "mean_basin_volumes_Å3": {"Sr": 16.2, "Co": 14.3, "Si": 13.2}}, "ground_state": {"method": "r²SCAN", "program": "our DFT code", "energy_above_hull_meV_per_atom": 119, "magnetic_order": "none", "kind_of_order_is_decided_in_this_method": false}, "notes_on_the_results": {"notes": ["The remaining notes are on the crystal's structure and ground state.", "The magnetic order is undecided, since the lowest states are too close to rank with confidence."]}, "run_times": {"this_property": ["Our DFT code, r²SCAN single point with Bader charges (6 atoms, 1,215 k-points): 23 s on 4 vCPUs (AMD EPYC)."]}}